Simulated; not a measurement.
{"formula": "RhPt3Ge2", "space_group": "Pmc2_1", "property": "electric field gradients and quadrupole couplings", "method": {"name": "r²SCAN", "program": "dft", "known_error": "These runs use's own PAW data, which differ from the ground state's."}, "notes": ["The gradients are for atoms at rest. Vzz is the tensor's principal value of largest size. A coupling is the size of eQVzz/h, for the isotope's tabulated quadrupole moment Q (Stone, IAEA, INDC(NDS)-0833, 2021). A site's number counts its element's sites in the structure's order.", "Spin–orbit coupling is left out, which can move the gradients at and beside Pt. In our tests it moved some heavy elements' by next to nothing, and Bi's in Bi₂Se₃ by over half."], "caution": "Some of these results are doubtful; see the notes after them.", "structure": {"cell": {"a": 3.96, "b": 7.695, "c": 5.947}, "sites": [["Rh", "2a", 0, 0.0726, 0], ["Pt", "2a", 0, 0.3263, 0.3882], ["Pt", "2b", 0.5, 0.1799, 0.6746], ["Pt", "2b", 0.5, 0.4181, 0.0694], ["Ge", "2a", 0, 0.3587, 0.8069], ["Ge", "2b", 0.5, 0.1285, 0.2643]], "relaxed_in": "r²SCAN", "starting_structure": "a calculated one from the Alexandria database"}, "values": {"sites": {"Rh": {"Vzz_1e21_V_per_m2": -0.97, "asymmetry": 0.8}, "Pt1": {"Vzz_1e21_V_per_m2": -3.23, "asymmetry": 0.95, "Vzz_axis": "along a"}, "Pt2": {"Vzz_1e21_V_per_m2": -4.64, "asymmetry": 0.53, "Vzz_axis": "along a"}, "Pt3": {"Vzz_1e21_V_per_m2": -2.38, "asymmetry": 0.66, "Vzz_axis": "at 39° to its shortest bond (to Ge)"}, "Ge1": {"Vzz_1e21_V_per_m2": -4.31, "asymmetry": 0.36, "isotope": "73Ge", "quadrupole_coupling_size_MHz": 20.4, "highest_NQR_line_MHz": 3.37}, "Ge2": {"Vzz_1e21_V_per_m2": -3.4, "asymmetry": 0.51, "isotope": "73Ge", "quadrupole_coupling_size_MHz": 16.1, "highest_NQR_line_MHz": 2.63}}}, "ground_state": {"method": "r²SCAN", "program": "dft", "energy_above_hull_meV_per_atom": 69, "magnetic_order": "none"}, "notes_on_the_results": {"notes": ["At Pt3, a coarser mesh of k-points changes the gradient by 7%.", "By Löwdin's projections in the DFT code, Pt1's d orbitals hold 9.03 electrons, and dxy + dx²−y² − (dxz + dyz)/2 − dz² is −0.03, with z along the axis of Vzz; Pt2's d orbitals hold 9.02 electrons, and dxy + dx²−y² − (dxz + dyz)/2 − dz² is −0.01, with z along the axis of Vzz; Pt3's d orbitals hold 9.08 electrons, and dxy + dx²−y² − (dxz + dyz)/2 − dz² is +0.04, with z along the axis of Vzz. These counts move charge from anions to cations, so they compare only between sites with like neighbours, and to about 0.03 electron. A positive imbalance makes Vzz more positive, but uneven p orbitals, which aren't counted, often outweigh it.", "The gradient at Pt1, Pt2 and Pt3 is what is left of large parts that cancel.", "At Rh, Ge1 and Ge2, a coarser mesh of k-points may change the gradient by up to a quarter, or by 0.04 × 10²¹ V/m² where it is small.", "We haven't compared a gradient at Pt1, Pt2 and Pt3 with measurement, so the known error doesn't cover it.", "Where the asymmetry is near 1, Vzz's sign and axis say little."]}, "run_times": {"this_property": ["r²SCAN single point with electric field gradients (12 atoms, 1,008 k-points): 2.1 min on 4 vCPUs (Intel Xeon).", "r²SCAN single point with electric field gradients on a coarser k-mesh as a check (12 atoms, 500 k-points): 2.3 min on 4 vCPUs (Intel Xeon).", "r²SCAN single point (12 atoms, 500 k-points): 25 s on 16 vCPUs (AMD EPYC).", "Together these used 25 vCPU-minutes."]}}